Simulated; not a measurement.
{"formula": "In2AsP", "space_group": "I-42d", "property": "core-level binding energy in X-ray photoemission", "of": {"line": "As 3d5/2"}, "method": {"name": "HSE06 without the valence electrons' spin–orbit coupling, with a core electron taken out of one atom in a supercell of 64 atoms, and the valence electrons relaxed (ΔSCF)", "program": "dft", "known_error": "In our tests without moments, this calculation in HSE06 put 15 measured lines of elements past Ti too low by 0.4 to 2.8 eV, so only differences between one element's crystals should be set against measurements."}, "notes": ["The hole leaves the supercell charged. The DFT code adds 0.16 eV for its periodic images, with the electrons' permittivity of 11.0 that it gives in r²SCAN.", "Counted from the valence band's top, an energy tells as much of that top as of the atom's charge, and a spectrum that is counted from the Fermi level would lie higher.", "The energies are the calculation's own, with no measured line to set their scale. In the supercell, the DFT code's search for a lower state of the electrons was off. Satellites, vibrations and surfaces are left out."], "caution": "The crystal's structure or ground state is in some doubt; see the notes after the results.", "values": {"binding_energy_from_the_valence_band_top_eV": 39.68, "counted_from": "the valence band's top"}, "structure": {"cell": {"a": 5.984, "c": 11.958}, "sites": [["In", "8d", 0.2606, 0.25, 0.125], ["As", "4a", 0, 0, 0], ["P", "4b", 0, 0, 0.5]], "relaxed_in": "r²SCAN+rVV10", "starting_structure": "a calculated one from the Alexandria database"}, "ground_state": {"method": "r²SCAN+rVV10", "program": "dft", "energy_above_hull_meV_per_atom": 2, "magnetic_order": "none"}, "notes_on_the_results": {"notes": ["The same calculation in plain r²SCAN gives 40.75 eV. Part of that difference is the core's own, and alike in all of the element's crystals.", "The remaining notes are on the crystal's structure and ground state.", "At its size, the gap in r²SCAN+rVV10 is typically 20 to 40% too narrow, by our tests, and can be under half the real one."]}, "run_times": {"this_property": ["HSE06 single point (8 atoms, 72 k-points): 32 s on 16 vCPUs (AMD EPYC).", "r²SCAN DFPT permittivity and Born charges with their ground state (8 atoms, 147 k-points, further k-points of its own for the field's response): 56 s on 16 vCPUs (AMD EPYC).", "pydefect, image-charge correction: 2 s on 4 vCPUs (AMD EPYC).", "HSE06 ΔSCF core-level binding energy from a ground state and a spin-polarised core-hole run (64 atoms, 9 k-points): 46 min on 32 vCPUs (Intel Xeon).", "r²SCAN+rVV10 single point (8 atoms, 72 k-points): 9 s on 4 vCPUs (AMD EPYC).", "r²SCAN single point (8 atoms, 72 k-points): 8 s on 4 vCPUs (AMD EPYC).", "r²SCAN ΔSCF core-level binding energy from a ground state and a spin-polarised core-hole run (64 atoms, 9 k-points): 3.1 min on 16 vCPUs (AMD EPYC).", "Together these used 26 vCPU-hours."]}}